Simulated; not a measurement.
{"formula": "Li3Ho3ZrS8", "space_group": "R-3m", "property": "refractive index and optical absorption", "method": {"name": "r²SCAN by independent particles, moved to HSE06's gap, without excitons, local fields, phonons or spin–orbit coupling", "program": "our DFT code", "known_error": "We have no test with 4f electrons held in the core, and in our tests on 54 other crystals with direct gaps over 1.2 eV, it missed the refractive index measured below the gap by 3% on average."}, "notes": ["The 4f electrons of Ho are held in the core, so every transition from or to them is missing, and the real crystal can absorb light below these onsets.", "The onsets share the error of HSE06's gap. In our tests on six semiconductors with 4f electrons in the core, HSE06's gap was narrower than the measured one, mostly an edge of absorption, by 0.35 eV on average and by up to 0.6.", "The remaining notes are on the crystal's structure and ground state.", "Ho is calculated as trivalent, with its 4f electrons held in the core, so their moment and levels are left out. Its PAW file is pslibrary's, regenerated with an added f projector that was set by agreement with VASP.", "The gap in r²SCAN is typically 20 to 30% too narrow, by our tests."], "values": {"refractive_index_at_long_wavelengths": 2.4, "electronic_permittivity": 5.77, "refractive_index_at_589_nm": 2.56, "refractive_index_at_589_nm_by_polarisation": {"across c": 2.63, "along c": 2.43}, "birefringence_at_long_wavelengths": 0.151, "birefringence_at_589_nm": 0.196, "abbe_number": null, "onset_of_direct_absorption_at_1_per_μm_eV": 2.79, "onset_above_band_gap_eV": 0.33, "onset_of_direct_absorption_at_10_per_μm_eV": 3.48, "direct_absorption_at_589_nm_per_μm": 0, "efficiency_of_an_ideal_solar_cell_0.5_μm_thick_by_direct_absorption_percent": 7.0}, "structure": {"cell": {"a": 7.718, "c": 18.43}, "sites": [["Li", "9d", 0.5, 0, 0.5], ["Ho", "9e", 0.5, 0, 0], ["Zr", "3a", 0, 0, 0], ["S", "6c", 0, 0, 0.2503], ["S", "18h", 0.1588, 0.8412, 0.08]], "relaxed_in": "r²SCAN", "starting_structure": "a calculated one from the Alexandria database"}, "ground_state": {"method": "r²SCAN", "program": "our DFT code", "energy_above_hull_meV_per_atom": 0, "magnetic_order_without_4f_moments": "none"}, "notes_on_the_results": {"notes": ["Every transition is moved up by 0.53 eV, which makes the least direct gap 2.49 eV, as in HSE06. The band gap in HSE06 is 2.47 eV, and without phonons nothing is absorbed between the two.", "The transition across r²SCAN's least direct gap, at Γ, is weak: its Kane energy 2|p|²/m is 0.06 eV, as a mean over polarisations (0.00 across c and 0.18 along c). The first transition at that point whose mean Kane energy is 1 eV or more lies 1.19 eV higher.", "Direct absorption that is under 1 per μm, but can still matter in a thick piece, begins at the least direct gap of 2.49 eV.", "Some polarisation reaches 1 per μm at 2.77 eV, and at 2.94 eV all of them do, a spread of 0.17 eV. By axis, it is first reached at 2.77 eV across c and 2.94 eV along c.", "Up to 9 eV, the mean ε₂, smoothed by 0.1 eV, has peaks of 6.4 at 3.8 eV, 8.8 at 6.6 eV and 8.4 at 7.5 eV.", "The mean index rises by 0.1612 from 656 to 486 nm, for an Abbe number of 9.7, which doesn't count, since the crystal absorbs at or near those wavelengths.", "Sunlight (AM1.5G) offers 6.6 mA/cm² above the band gap of 2.47 eV, of which a film 500 nm thick on a mirror, with no reflection at its front, absorbs 3.6. With only the radiative loss of a perfect absorber with that gap, a film's efficiency would be 7.0%."]}, "run_times": {"this_property": ["Our DFT code, HSE06 single point with band energies (15 atoms, 3×3×3 k-mesh, bands at 4 k-points): 1.8 min on 16 vCPUs (Intel Xeon).", "Our DFT code, r²SCAN single point with independent-particle optics (15 atoms, 4×4×4 k-mesh, 132 bands, k·p interpolation between the k-points): 62 s on 4 vCPUs (Intel Xeon).", "Our DFT code, r²SCAN single point with independent-particle optics (15 atoms, 4×4×4 k-mesh, 1 k-point for the optics, 45 empty bands): 25 s on 4 vCPUs (Intel Xeon).", "Together these used 34 vCPU-minutes."]}}